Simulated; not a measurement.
{"film": "amorphous TeO₂", "guest": "Cr", "charge": "+3", "method": "Plane-wave PAW DFT in our DFT code, at Γ, in fixed periodic cells with one added atom of the guest. Many starts were proposed by a learned potential, and r²SCAN found every structure here, with a cutoff of 330 eV, coarse grids and a held total spin. Energies are single points at those structures, with a free spin and the program's search for lower electronic states, in r²SCAN, r²SCAN+rVV10 and PBEsol at 570 eV, and in HSE06 and DD-PBE0 at 510 eV. (The cutoffs are smooth, and the program's warnings quote their upper ends, 10% higher.) Another method may prefer another site, spin or path than r²SCAN's. DD-PBE0 is PBE0 with 1/ε∞ of exact exchange, here 0.22. A full shell with a wide gap was tested for a magnetic state only in r²SCAN. There is no spin–orbit coupling, and no thermal or zero-point term. A cell's highest filled and lowest empty Kohn–Sham levels are given where they lie at the guest, shifted for its images, which can put them outside the gap.", "cells": "The film is modelled by 6 periodic cells, with no surface, which were chosen from 8 for a low energy and a wide gap. First the learned potential PET-MAD-S 1.6 quenched them from the melt at a median rate of about 50 K/ps, with springs to keep hot anions from pairing. r²SCAN, in an earlier build of our DFT code, then aged each by keeping whichever of over 100 local disturbances lowered it, and r²SCAN+rVV10 relaxed it to zero stress. This record uses 2 of them.", "check_against_measurements": "This film and charge haven't been checked. In the method's main check, which it missed, singly charged ions' barriers in SiO₂ and As₂Se₃ were about a quarter too low. Six looser comparisons were from 56% too low to 31% too high, and four disputed or doubtful measurements were missed by factors of 2 to 9.", "known_errors": "Cells' barriers scatter by a median 21% of their mean. A missed chain leaves a barrier too high, and a missed site too low. Searched twice as hard from another seed, 11 barriers under 2.8 eV moved by a mean of 7% (37% at worst). Higher ones are usually too high: 11 moved by a mean of 12% (39% at worst), mostly downwards. The RPA, at r²SCAN's structures, differed from 113 full shells' barriers by a mean of 4%, and VASP's r²SCAN from 14 barriers by 1%. In cells four times as large, 9 barriers at charge +1 moved by a mean of 1.4%, and 3 other saddles weren't found again. Real films have rarer and deeper traps, and other defects, than a few small cells do.", "film_alone": {"atoms_in_a_cell": {"O": 68, "Te": 34}, "density_g_per_cm3": 5.61, "r²SCAN_permittivity_at_Γ_as_a_median_of_three_cells": {"static": 24.56, "optical": 4.49}, "gap_at_Γ_eV": {"r²SCAN": 3.12, "r²SCAN+rVV10": 3.09, "PBEsol": 2.74, "HSE06": 3.91, "DD-PBE0": 4.42}}, "definitions": "A cell's barrier is the highest top on the lowest chain of hops found that takes the guest from its lowest site to a site at least 10 Å away, and counts from the lowest site. The search, in r²SCAN, pulled the guest from the low sites in many directions, ran elastic bands between some of them, converged the saddles that mattered, and relaxed to both sides of each. The other methods were run only at the first site and r²SCAN's one or two highest tops, so they can miss their own highest. It's that atom's own barrier, with no field and no other defect. The charge is the whole cell's, and the barrier has no correction for its images. The film's strain energy is that of its atoms as they stand, with the guest taken away, over the untouched film. Its lasting change compares the last site with the first, each emptied and relaxed. Two of the film's atoms count as bonded up to 0.33 Å over their covalent radii's sum, unless both are Si, Ge, B or P and they share two or more N, O or C neighbours. A bond is listed as broken or made only if their distance also changes by over 0.5 Å, and a metal's contacts with metals, Si or Ge aren't listed.", "this_charge's_mean_energy_over_the_stablest_at_mid-gap_eV": {"r²SCAN": 0.0, "HSE06": 0.0}, "mean_barrier_eV": {"r²SCAN": 3.58, "r²SCAN+rVV10": 3.58, "PBEsol": 3.15, "HSE06": 3.65, "DD-PBE0": 3.6}, "methods_spread_percent_of_r²SCAN's": 14, "methods_agree_on_the_cells'_order": true, "rates": {"about": "log₁₀ of the rate a second of such a move, from each method's mean barrier, with an assumed prefactor of 10¹³ a second, no field, and the film and the charge unchanged. An error of 0.2 eV is 1.5 powers of ten at 400 °C.", "100 °C": {"r²SCAN": -35.4, "r²SCAN+rVV10": -35.4, "PBEsol": -29.5, "HSE06": -36.3, "DD-PBE0": -35.6, "r²SCAN's_slowest_and_fastest_cells": [-38.5, -32.3]}, "400 °C": {"r²SCAN": -13.8, "r²SCAN+rVV10": -13.8, "PBEsol": -10.6, "HSE06": -14.3, "DD-PBE0": -14.0, "r²SCAN's_slowest_and_fastest_cells": [-15.5, -12.1]}}, "by_cell": {"cell 1": {"search": "18 paths that a learned potential proposed, 1105 pulls (492 of them drawing together atoms of the film that had lost a bond) and 25 bands met 663 sites and 102 converged saddles, in 58,223 force calls, of which the last 5,265 gained little or nothing. It had gone on from a lower site that was found after it first ended.", "barrier_eV": {"PBEsol": 3.39, "DD-PBE0": 3.78}, "r²SCAN": {"lowest_site": {"film's_bonds_changed": {"broken": {"Te–O": 27}, "made": {"Te–O": 26}}, "neighbours_Å": "O 1.92, O 1.99, O 1.99, O 2.00, O 2.02, O 2.12", "guest's_Bader_charge_e": 1.92, "cell's_moment_μB": 3.0, "guest's_Hirshfeld_moment_μB": 2.72, "highest_filled_level": {"over_the_film's_valence_edge_eV": 0.35, "share_on_the_guest": 0.64}, "film's_strain_energy_eV": 5.59}, "highest_top": {"distance_from_the_lowest_site_Å": 7.5, "film's_bonds_changed_since_then": {"broken": {"Te–O": 14}, "made": {"Te–O": 12}}, "neighbours_Å": "O 1.87, O 1.89, O 1.90, O 1.92, O 2.60, Te 2.90", "guest's_Bader_charge_e": 1.8, "cell's_moment_μB": 3.0, "guest's_Hirshfeld_moment_μB": 2.68, "lowest_empty_level": {"over_the_film's_valence_edge_eV": 1.65, "share_on_the_guest": 0.66}, "film's_strain_energy_eV": 5.43, "atoms_within_3.6_Å_of_the_guest_xyz": "O -1.75 0.65 -0.06; O -0.07 -1.16 -1.49; O 0.12 1.23 1.45; O 0.79 1.39 -1.06; O -1.73 -1.91 0.37; Te -0.99 2.58 0.74; Te 0.62 -2.49 1.34; O 2.66 -1.71 -0.47; Te -1.43 -2.61 -1.40; Te -3.40 -0.46 -0.04; Te 1.29 -0.72 -3.12; O 2.98 -0.48 1.79; Te -1.22 1.73 -2.83; Te 2.47 2.41 -0.94"}, "hops": [{"top_eV": 2.93, "top_is": "the highest point of a pull or a band, as no saddle converged", "neighbours_at_the_top_Å": "O 1.91, O 1.95, O 1.96, O 1.98, O 2.06, O 2.09", "next_site_eV": 0.75, "neighbours_there_Å": "O 1.93, O 1.95, O 1.96, O 1.97, O 2.04, O 2.10", "guest_moves_Å": 0.8, "film's_largest_move_Å": 2.6, "lesser_sites_passed": 3}, {"top_eV": 2.3, "neighbours_at_the_top_Å": "O 1.81, O 1.86, O 1.90, O 1.96, Te 2.87", "next_site_eV": 1.16, "neighbours_there_Å": "O 1.89, O 1.94, O 1.96, O 1.97, O 2.01, Te 3.03", "guest_moves_Å": 1.6, "film's_largest_move_Å": 1.5}, {"top_eV": 3.51, "neighbours_at_the_top_Å": "O 1.88, O 1.91, O 1.96, O 1.98, O 2.63", "next_site_eV": 0.93, "neighbours_there_Å": "O 1.90, O 1.95, O 1.99, O 2.04, O 2.04, O 2.10", "guest_moves_Å": 3.4, "film's_largest_move_Å": 1.8, "lesser_sites_passed": 5}, {"top_is": "the highest point of a pull or a band, as no saddle converged", "neighbours_at_the_top_Å": "O 1.80, O 1.80, O 1.85, O 2.50", "next_site_eV": 1.66, "neighbours_there_Å": "O 1.88, O 1.90, O 1.92, O 1.93, O 2.09", "guest_moves_Å": 1.0, "film's_largest_move_Å": 0.9}, {"neighbours_at_the_top_Å": "O 1.87, O 1.89, O 1.90, O 1.92, O 2.60, Te 2.90", "next_site_eV": 2.27, "neighbours_there_Å": "O 1.91, O 1.93, O 1.96, O 1.97, O 1.98", "guest_moves_Å": 4.3, "film's_largest_move_Å": 1.5, "lesser_sites_passed": 4}, {"top_eV": 3.77, "neighbours_at_the_top_Å": "O 1.88, O 1.89, O 1.89, O 1.94, Te 2.92", "next_site_eV": 3.05, "neighbours_there_Å": "O 1.90, O 1.96, O 1.97, O 2.02, O 2.04", "guest_moves_Å": 3.2, "film's_largest_move_Å": 2.3, "lesser_sites_passed": 1}], "film's_bonds_changed_at_the_end": {"broken": {"Te–O": 16}, "made": {"Te–O": 12}}, "lasting_change_in_the_film_eV": -0.04}}, "cell 2": {"search": "8 paths that a learned potential proposed, 250 pulls (91 of them drawing together atoms of the film that had lost a bond) and 3 bands met 188 sites and 29 converged saddles, in 12,346 force calls, of which the last 7,180 gained little or nothing.", "barrier_eV": {"r²SCAN": 3.36, "r²SCAN+rVV10": 3.36, "PBEsol": 2.9, "HSE06": 3.49, "DD-PBE0": 3.43}, "r²SCAN": {"lowest_site": {"film's_bonds_changed": {"broken": {"Te–O": 4}, "made": {"Te–O": 1}}, "neighbours_Å": "O 1.94, O 1.95, O 1.96, O 2.00, O 2.03, O 2.04", "guest's_Bader_charge_e": 1.86, "cell's_moment_μB": 3.0, "guest's_Hirshfeld_moment_μB": 2.69, "highest_filled_level": {"over_the_film's_valence_edge_eV": 0.26, "share_on_the_guest": 0.67}, "film's_strain_energy_eV": 5.69}, "highest_top": {"distance_from_the_lowest_site_Å": 2.7, "film's_bonds_changed_since_then": {"broken": {"Te–O": 5}, "made": {"Te–O": 4}}, "neighbours_Å": "O 1.75, O 1.80, O 1.87, Te 3.03, Te 3.03", "guest's_Bader_charge_e": 1.66, "cell's_moment_μB": 3.0, "guest's_Hirshfeld_moment_μB": 2.64, "highest_filled_level": {"over_the_film's_valence_edge_eV": 0.19, "share_on_the_guest": 0.47}, "lowest_empty_level": {"over_the_film's_valence_edge_eV": 2.17, "share_on_the_guest": 0.61}, "film's_strain_energy_eV": 6.11}, "hops": [{"neighbours_at_the_top_Å": "O 1.75, O 1.80, O 1.87, Te 3.03, Te 3.03", "neighbours_there_Å": "O 1.85, O 1.91, O 1.93, O 1.94, Te 2.79, Te 3.10", "guest_moves_Å": 3.5, "film's_largest_move_Å": 1.6, "lesser_sites_passed": 3}, {"neighbours_at_the_top_Å": "O 1.81, O 1.86, O 1.96, O 2.04, O 2.58, Te 3.26", "neighbours_there_Å": "O 1.91, O 1.93, O 1.96, O 1.97, O 2.03", "guest_moves_Å": 2.9, "film's_largest_move_Å": 1.6, "lesser_sites_passed": 2}, {"neighbours_at_the_top_Å": "O 1.82, O 1.82, O 1.90", "neighbours_there_Å": "O 1.95, O 1.98, O 2.01, O 2.03, O 2.04, O 2.04", "guest_moves_Å": 3.0, "film's_largest_move_Å": 1.3, "lesser_sites_passed": 4}, {"neighbours_at_the_top_Å": "O 1.86, O 1.86, O 1.88, O 1.91, Te 2.84", "neighbours_there_Å": "O 1.93, O 1.96, O 1.97, O 1.99, O 2.00, O 2.09", "guest_moves_Å": 4.9, "film's_largest_move_Å": 1.7, "lesser_sites_passed": 8}, {"neighbours_at_the_top_Å": "O 1.85, O 1.88, O 1.88, O 1.93", "neighbours_there_Å": "O 1.89, O 1.90, O 1.91, O 1.92, O 2.04", "guest_moves_Å": 1.0, "film's_largest_move_Å": 1.9, "lesser_sites_passed": 3}, {"neighbours_at_the_top_Å": "O 1.85, O 1.90, O 1.90, O 1.94, O 2.59, Te 3.22", "neighbours_there_Å": "O 1.88, O 1.92, O 1.95, O 1.98, O 2.05", "guest_moves_Å": 1.8, "film's_largest_move_Å": 1.6, "lesser_sites_passed": 1}], "film's_bonds_changed_at_the_end": {"broken": {"Te–O": 8}, "made": {"Te–O": 6}}, "lasting_change_in_the_film_eV": 0.0}}}, "run_times": ["further relaxations at one charge, in r²SCAN at the searches' cutoff, in our DFT code, 2 runs (103 atoms): 200 to 235 s each on one H100.", "a stretch of the search for hops, in r²SCAN at the searches' cutoff, in our DFT code, 9 runs (103 atoms): 594 to 3,051 s each on one H100.", "searches for saddles and their ends with a learned potential, and not DFT, 6 runs (103 atoms): 576 to 800 s each on one shared H100.", "saddles from proposed paths, in r²SCAN at the searches' cutoff, in our DFT code, 3 runs (103 atoms): 273 to 493 s each on one H100.", "bands that could complete a lower chain, in r²SCAN at the searches' cutoff, in our DFT code, 3 runs (103 atoms): 108 to 170 s each on one H100.", "relaxations of the film with the guest taken out, in r²SCAN at the searches' cutoff, in our DFT code, 3 runs (102 atoms): 412 to 1,142 s each on 4 vCPUs (AMD EPYC 9755).", "single points in r²SCAN, with the search for lower states, in our DFT code, 8 runs (102 to 103 atoms): 65 to 945 s each on 8 vCPUs (AMD EPYC 9755).", "single points in r²SCAN, then r²SCAN+rVV10, then PBEsol, with the search for lower states, in our DFT code, 6 runs (103 atoms): 288 to 450 s each on 8 vCPUs (AMD EPYC 9755).", "single points in HSE06, then DD-PBE0, with the search for lower states, in our DFT code, 6 runs (103 atoms): 27 to 44 s each on one H100."]}